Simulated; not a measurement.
{"step": "Ru(EtCp)(dmpd)* → Ru(CH3C(CH)CHC(CH2)CH3)(EtCp)* + H*", "covered_by": "dmpd*, 2 in the cell, or 1.3 a nm²", "abbreviations": {"dmpd": "2,4-dimethylpentadienyl, C7H11", "EtCp": "ethylcyclopentadienyl, C7H9"}, "face": "Ru(0001)", "about": "Part of a network of reactions for the thermal atomic layer deposition of Ru on itself. The slab was cut from the crystal at rev-vdW-DF2's lattice (a = 2.711, c = 4.276 Å), and is 6.4 Å thick, with its lowest 50% of atoms held. In rev-vdW-DF2's tests of this slab with Cl, CO and an adatom, a finer k-mesh than the energies' moved an energy of adsorption by up to 0.01 eV (0.5%), a wider cell (where the site was the same) by 0.01 eV (0.6%), and more held layers by 0.07 eV (3.3%), where the percentages are of those energies' mean size.", "method": "Plane-wave PAW DFT in our DFT code. rev-vdW-DF2 made the structures and vibrations, from starts that learned potentials proposed, and r²SCAN+rVV10, optB88-vdW and RPBE are single points on those structures. optB88-vdW is close kin to rev-vdW-DF2, so their agreement shows little. RPBE has no dispersion, so it binds large fragments too weakly, to the slab and to each other. A star marks what is adsorbed. Energies are electronic, with no zero-point energy unless they say so. PET-MAD ran with D3 dispersion. The slab is Ru100, with its lowest 50 atoms held, in a cell of 1.59 nm² by 27.5 Å, with a dipole correction. Its k-mesh is 2×2 shifted for structures and 3×3 shifted for energies, which are extrapolated from a Gaussian smearing of 0.2 eV. Each energy had a search for lower electronic states. rev-vdW-DF2's also tested for a magnet, and the other methods have spin only where it found one. In a bond or a structure the slab's atoms are marked (s) and the layer's (l), and z is from the slab's highest atom under the layer alone. Atoms count as bonded within 1.22 times the sum of their covalent radii plus 0.1 Å, and hollows of different stacking aren't told apart. Wavenumbers are with the slab held still, so by the reduced mass the stretch of a bond to one of its atoms is too low, by up to about half where that atom is much the lighter. The layer is held still too, so the stretch of a heavy atom's bond to one of its light atoms can be several times too low. The layer's copies are spectators, and whatever the equation names is added to them. Every structure has that same count, which stay whole on the slab but are arranged anew, and its energy is taken against the layer alone, as its own search arranged it, which needn't be the lowest way. What is added can squeeze the spectators into the rest of a small cell, which can cost more than on a wide face at this coverage. Only a metal atom that is added, bare or in a complex, may bond to spectators, and not if one of its ligands is their like. Any other bond to one counts as another species, and so as another step. Whether such a layer would form, or last at a process's temperature, isn't tested here. Each reactant and product is at its lowest found, in a cell of its own with the whole layer. But Ru(EtCp)(dmpd)* was sought by landing the free molecule, so a lower form may lie behind a barrier. A path may pass through such a form, and the values still count from the given one.", "the_layer_alone_in_rev-vdW-DF2": {"copies_by_their_bonds": {"C to 1 Ru (×3); C to 3 Ru (×2); H to 1 Ru": 2}}, "search": "The learned potential PET-MAD began 18 scans and 40 guesses with the bonds half made, tried tops in 80 further arrangements of the spectators, and refined the lowest. DFT tried 2 of its lowest paths, and a lower one may exist. Moves between sites, of the spectators too, are taken to be faster than the step.", "known_errors": ["Against 15 barriers of small molecules on Ru, Rh, Ir and NiAl, derived from measurements (three are those of functionals that match molecular beams, one of them RPBE), the mean absolute error was 0.41 eV (46% of the mean size) in rev-vdW-DF2, 0.50 (55%) in r²SCAN+rVV10, 0.35 (39%) in optB88-vdW and 0.16 (18%) in RPBE. On average rev-vdW-DF2 put the 7 from the gas 0.56 eV (77%) too low, the 5 splittings on the surface 0.29 eV (31%) too low and the 3 recombinations 0.28 eV (22%) too high. In rev-vdW-DF2, 29 differences between them of over 0.2 eV (0.87 on average) were 58% off, and 86% had the right sign. So rev-vdW-DF2 missed our pass mark (0.2 eV and 25%, with differences under 50% off and 85% right in sign). RPBE met it. Trends between faces are barely tested. No measured case had a halogen, a precursor or a large ligand, or was on Mo or a silicide.", "In all 26 whole reactions that were checked against tabulated enthalpies (of metal halides, carbonyls and RuO₄), all four methods put the way from the gaseous precursor to the film too far uphill, by a mean 1.6 to 1.9 eV a molecule (47% to 57% of the mean size). Their spread doesn't show this error, and how it's shared among the steps is unknown.", "That check is of clean faces. Among spectators only two values were checked, water's binding among O on Ru and CO's barrier to burning among O on Rh (with 0.44 of a layer, against the measured 0.5), and the mean absolute error was 0.18 eV (20% of the mean size) in rev-vdW-DF2, 0.33 (37%) in r²SCAN+rVV10, 0.18 (21%) in optB88-vdW and 0.27 (30%) in RPBE. These are too few for a pass.", "A lower arrangement may exist. A fragment that is no step's reactant has seldom had such a start.", "Of 161 random states and tops on covered faces, a search twice as long from another seed found one lower by over 0.1 eV for 29 (18%), by 1.12 eV at most, and only a higher one for 25. It found one for 1 of the 2 that had none.", "In 14 random cases with no spin in the narrower cells, VASP's r²SCAN+rVV10 gave the saddles' heights over their two ends within 0.008 eV of this program's on average (1.0% of their mean size), and 0.04 eV at worst."], "outcome": "The top is a saddle that was converged on DFT's forces, with a negative curvature along its mode. DFT relaxations from its two sides gave the structures before and after it. Those could stop at 0.05 eV/Å, so either may be a shelf and no true minimum.", "top_above_the_reactants_eV": {"covered": {"rev-vdW-DF2": 0.67, "r²SCAN+rVV10": 0.59, "optB88-vdW": 0.93, "RPBE": 1.77, "range": "1.18 eV, 119% of their mean size (0.34 eV without RPBE)"}, "clean": {"rev-vdW-DF2": 0.38, "r²SCAN+rVV10": 0.36, "optB88-vdW": 0.55, "RPBE": 1.07}}, "top_above_the_free_molecule_eV": {"covered": {"rev-vdW-DF2": -0.49, "r²SCAN+rVV10": -0.9, "optB88-vdW": -0.44, "RPBE": 2.7, "range": "3.60 eV, 318% of their mean size (0.46 eV without RPBE)", "signs": "differ, but only by RPBE's"}, "clean": {"rev-vdW-DF2": -1.12, "r²SCAN+rVV10": -1.58, "optB88-vdW": -0.94, "RPBE": 1.69}}, "rise_of_the_top_from_the_clean_face_eV": {"rev-vdW-DF2": 0.62, "r²SCAN+rVV10": 0.68, "optB88-vdW": 0.5, "RPBE": 1.01, "range": "0.51 eV, 73% of their mean size (0.18 eV without RPBE)", "signs": "agree"}, "rates": {"about": "By transition-state theory, at kT/h over the highest in free energy of the top and the two sides, with no tunnelling, diffusion or count of equivalent paths. Where two fragments meet, a constant is per site, and is to be multiplied by both coverages. The adsorbate's atoms vibrate harmonically on a rigid slab, with imaginary modes and those under 50 cm⁻¹ raised to that, which understates the entropy of what is loosely bound. They leave out the layer's own vibrations and the entropy of its arrangements. The products apart have no energy here, so no rise to them is counted.", "°C": [200, 300, 400], "forward": {"rev-vdW-DF2_zero_point_change_to_the_top_eV": -0.24, "rev-vdW-DF2_prefactor_over_the_top_at_300_°C_per_s": "9.6e+11", "log10_rate_constant_per_s": {"rev-vdW-DF2": [7.3, 8.2, 8.9], "r²SCAN+rVV10": [8.2, 8.9, 9.5], "optB88-vdW": [4.6, 6.0, 7.0], "RPBE": [-4.4, -1.4, 0.6], "range": [12.6, 10.3, 8.9], "range_without_RPBE": [3.6, 2.9, 2.5]}}, "from_the_gas": {"about": "Of an ideal gas that is trapped at every collision, and then either leaves or takes this step, on 15 sites a nm². It assumes a free way to where the path begins, which may be a ready hole in the layer, so the real chance may be orders of magnitude lower.", "collisions_per_site_and_s_at_10_Pa": [4700.0, 4300.0, 4000.0], "log10_chance_per_collision_if_the_way_in_is_free": {"rev-vdW-DF2": [0.0, -0.1, -0.3], "r²SCAN+rVV10": [0.0, 0.0, 0.0], "optB88-vdW": [0.0, -0.2, -0.5], "RPBE": [-32.0, -27.3, -23.9], "range": [32.0, 27.3, 23.9], "range_without_RPBE": [0.0, 0.2, 0.5]}}}, "in_rev-vdW-DF2": {"apart": {"Ru(EtCp)(dmpd)*": "no bond to the slab", "H*": "H to 3 Ru"}, "along_the_path": {"before": {"eV_against_the_top_on_the_structures_mesh": -0.66, "parting_C2–H3_Å": 1.12, "bonded": "no bond to the slab"}, "top": {"eV_against_the_top_on_the_structures_mesh": 0.0, "parting_C2–H3_Å": 1.46, "bonded": "C to 3 Ru; H to 1 Ru; C to 1 Ru (×4)"}, "after": {"eV_against_the_top_on_the_structures_mesh": -0.93, "parting_C2–H3_Å": 2.79, "bonded": "C to 3 Ru; H to 3 Ru; C to 1 Ru (×4)"}}, "at_the_top": {"bonds_to_the_slab_Å": {"C2–Ru(s)": [2.11, 2.25, 2.48], "H3–Ru(s)": [1.72], "C5–Ru(s)": [2.48], "C10–Ru(s)": [2.22], "C12–Ru(s)": [2.28], "C13–Ru(s)": [2.2]}, "own_bonds_Å": {"Ru1–C5": 2.25, "C2–C5": 1.46, "C5–C6": 1.52, "Ru1–C10": 2.33, "C5–C10": 1.47, "Ru1–C12": 2.34, "C10–C12": 1.5, "Ru1–C13": 2.31, "C12–C13": 1.47, "C12–C16": 1.52, "C20–C24": 1.52, "Ru1–C27": 2.19, "C24–C27": 1.5, "Ru1–C28": 2.16, "C27–C28": 1.44, "Ru1–C30": 2.14, "C28–C30": 1.44, "Ru1–C32": 2.15, "C30–C32": 1.44, "Ru1–C34": 2.18, "C27–C34": 1.44, "C32–C34": 1.43}, "bader_charge_e": -0.44, "bader_charges_e": {"Ru1": 0.66, "C2": -0.33, "C5": -0.13, "C6": 0.03, "C10": -0.17, "C12": -0.14, "C13": -0.25, "C16": 0.02, "C20": 0.02, "C24": 0.07, "C27": -0.08, "C28": -0.11, "C30": -0.1, "C32": -0.09, "C34": -0.11}, "work_function_eV": {"the_layer_alone": 3.85, "with_it": 3.11}, "wavenumbers_cm-1": "754i 37 50 62 74 87 94 106 136 148 167 179 186 210 227 240 266 275 279 292 310 315 345 356 375 377 396 410 415 439 474 560 570 574 614 620 657 755 770 800 806 810 821 831 842 868 885 887 934 958 968 979 998 998 999 1001 1024 1031 1046 1060 1090 1139 1188 1193 1211 1230 1245 1270 1298 1326 1334 1340 1343 1353 1360 1365 1375 1389 1411 1416 1418 1429 1435 1445 1452 1547 2659 2746 2837 2890 2907 2910 2913 2932 2965 2982 2998 3004 3011 3012 3049 3115 3122 3131 3136", "to_the_nearest_spectators_Å": ["H8–H(l) 1.99", "H14–H(l) 2.16"], "structure_Å": "Ru1 0.00 0.00 3.51; C2 1.04 1.38 1.53; H3 -0.41 1.28 1.57; H4 1.12 2.40 1.99; C5 1.83 0.39 2.25; C6 3.04 0.79 3.08; H7 3.08 1.88 3.22; H8 3.96 0.49 2.56; H9 3.04 0.29 4.06; C10 1.58 -1.06 2.16; H11 2.39 -1.63 2.62; C12 0.32 -1.87 2.14; C13 -1.08 -1.40 2.03; H14 -1.79 -2.01 2.60; H15 -1.34 -0.31 1.99; C16 0.44 -3.24 2.79; H17 0.15 -3.18 3.85; H18 1.45 -3.65 2.70; H19 -0.25 -3.96 2.30; C20 -2.01 3.36 3.79; H21 -2.93 2.95 4.23; H22 -1.90 2.96 2.76; H23 -2.15 4.45 3.70; C24 -0.79 3.04 4.64; H25 0.12 3.46 4.16; H26 -0.88 3.56 5.62; C27 -0.57 1.59 4.91; C28 -1.55 0.53 4.91; H29 -2.60 0.64 4.64; C30 -0.91 -0.69 5.32; H31 -1.39 -1.66 5.43; C32 0.48 -0.40 5.57; H33 1.23 -1.11 5.90; C34 0.68 1.00 5.32; H35 1.62 1.54 5.42; Ru(s) -0.22 0.88 -0.09; Ru(s) 2.51 0.83 -0.09; Ru(s) 1.18 3.22 -0.13; Ru(s) 1.16 -1.58 0.04; Ru(s) -1.53 -1.48 -0.12; H(l) 5.65 1.42 2.07; H(l) -3.23 -3.48 1.94"}}, "notes": ["Ru(EtCp)(dmpd)* is bound differently on the clean face (C to 1 Ru (×2)), so the two faces' values are of unlike states.", "In RPBE the reactant lies above the free molecule at this structure, so barriers and rates from that state mean little there."], "doubts": ["The barrier to getting through the layer from the gas has no estimate here, and may be what limits this step."], "run_times": ["a search for a fragment's layers with the learned potential PET-MAD (244 atoms): 5,777 s on 16 vCPUs (AMD EPYC).", "anneals by molecular dynamics, and relaxations with a learned potential, and not DFT (136 atoms): 109 s on one shared H100.", "relaxations with a learned potential, and not DFT (136 atoms): 1 s on one shared H100.", "rev-vdW-DF2 relaxation of a slab in our DFT code, 4 runs (136 atoms): 282 to 364 s each on 16 vCPUs (AMD EPYC).", "rev-vdW-DF2 single point on a slab in our DFT code, with a search for lower electronic states, 3 runs (136 to 171 atoms): 88 to 1,196 s each on 16 vCPUs (AMD EPYC).", "a search for a fragment's poses with the learned potential PET-MAD (135 atoms): 786 s on 16 vCPUs (AMD EPYC).", "a search for a step's saddles with the learned potential PET-MAD, 2 runs (135 to 171 atoms): 1,940 to 2,211 s each on 16 vCPUs (AMD EPYC, Intel Xeon).", "a search for a fragment's poses among spectators with the learned potential PET-MAD (171 atoms): 518 s on 16 vCPUs (AMD EPYC).", "rev-vdW-DF2 search for a saddle and its ends in our DFT code, with the learned potential PET-MAD choosing the steps (171 atoms): 2,602 s on 16 vCPUs (Intel Xeon).", "r²SCAN+rVV10 single point on a slab in our DFT code, with a search for lower electronic states, 2 runs (136 to 171 atoms): 445 to 525 s each on 16 vCPUs (AMD EPYC).", "optB88-vdW single point on a slab in our DFT code, with a search for lower electronic states, 2 runs (136 to 171 atoms): 137 to 201 s each on 16 vCPUs (AMD EPYC, Intel Xeon).", "RPBE single point on a slab in our DFT code, with a search for lower electronic states, 2 runs (136 to 171 atoms): 97 to 167 s each on 16 vCPUs (AMD EPYC, Intel Xeon).", "rev-vdW-DF2 force constants of an adsorbate by finite differences in our DFT code, 6 runs (171 atoms): 1,249 to 5,081 s each on 16 vCPUs (AMD EPYC, Intel Xeon)."]}